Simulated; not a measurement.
{"formula": "AgAu6Al", "space_group": "P4/mmm", "property": "plasma frequency and Fermi velocity", "method": {"name": "r²SCAN", "program": "The DFT code and BoltzTraP2 26.3.1", "known_error": "In our tests on 28 metals, its plasma frequencies missed the measured ones by 13% in the median and were mostly too high, most of all in the magnets Fe and FeSn, at 1.7 and 2.6 times the measured."}, "notes": ["BoltzTraP2 interpolated the bands from 4505 irreducible k-points. The sums over the Fermi surface are at 300 K, without spin–orbit coupling. The plasma frequency is Drude's, unscreened. All electrons are taken to have one mean free path λ, which isn't calculated. Correlations that make electrons heavier are left out."], "values": {"plasma_frequency_eV": 7.52, "rms_fermi_velocity_1e5_m_per_s": 11.2, "resistivity_times_mean_free_path_1e-16_ohm_m2": 10.0, "lowest_plasma_frequency_eV": 7.51, "highest_plasma_frequency_eV": 7.54, "resistivity_times_mean_free_path_along_best_axis_1e-16_ohm_m2": 9.64, "resistivity_times_mean_free_path_along_worst_axis_1e-16_ohm_m2": 10.3}, "structure": {"cell": {"a": 5.857, "c": 3.987}, "sites": [["Ag", "1a", 0, 0, 0], ["Au", "2f", 0, 0.5, 0], ["Au", "4k", 0.2574, 0.2574, 0.5], ["Al", "1c", 0.5, 0.5, 0]], "relaxed_in": "r²SCAN", "starting_structure": "a calculated one from the Alexandria database"}, "ground_state": {"method": "r²SCAN", "program": "dft", "energy_above_hull_meV_per_atom": 32, "magnetic_order": "none"}, "notes_on_the_results": {"notes": ["The plasma frequency is 7.51 eV in the ab plane and 7.54 along c, with a root mean square of 7.52. On their own k-mesh, these sums have 0.29 states per eV and atom at the Fermi level.", "The resistivity times λ is 10.3 × 10⁻¹⁶ Ω m² in the ab plane and 9.64 along c, with a harmonic mean of 10.0.", "The remaining notes are on the crystal's structure and ground state.", "The crystal's relaxation began in space group Amm2 with 8 atoms in the primitive cell, and ended within 0.03 Å of the higher symmetry of space group P4/mmm."]}, "run_times": {"this_property": ["r²SCAN single point with band energies (8 atoms, 320 k-points, bands at 97 k-points): 23 s on 4 vCPUs (AMD EPYC).", "r²SCAN single point with band energies, 13 runs (8 atoms, 320 k-points): from 8 s (bands at 246 k-points) to 18 s (bands at 901 k-points) on 16 vCPUs (AMD EPYC), summing to 3.1 min.", "BoltzTraP2, band interpolation and Boltzmann transport, 4 runs (8 atoms, 6 bands): from 9 s (97 irreducible k-points) to 20 s (1,596 irreducible k-points) on 4 vCPUs (AMD EPYC), summing to 51 s.", "BoltzTraP2, band interpolation and Boltzmann transport (8 atoms, 6 bands, 4,505 irreducible k-points): 74 s on 32 vCPUs (AMD EPYC).", "Together these used 94 vCPU-minutes."]}}